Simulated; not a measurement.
{"property": "adsorption energy", "adsorbate": "BH3", "adsorbate_name": "borane", "adsorbate_formula": "H3B", "surface": "bare monoclinic ZrO₂(-111)", "series": ["Adsorption of compounds of B on bare monoclinic ZrO₂(-111), changing the ligands", "Adsorption of the compounds MH3 on bare monoclinic ZrO₂(-111), changing the central atom M", "Adsorption of BH3 on bare oxides, changing the oxide"], "definition": "The energy of the slab with one adsorbate, less those of the relaxed clean slab and the free adsorbate, so that a negative one means binding. It has no zero-point, thermal or spin–orbit term.", "method": "Plane-wave PAW DFT, with a dipole correction and Gaussian smearing of 0.01 eV, extrapolated to none. r²SCAN+rVV10 relaxed the slabs at a cutoff of 570 eV with the Γ point. rev-vdW-DF2, RPBE-D3, HSE06-D3 and ωB97M-V are self-consistent single points on those structures, at 510 eV (570 for ωB97M-V). D3 is the dftd3 library's, with zero damping for RPBE and Becke–Johnson damping for HSE06. The free adsorbate is in a box, at Γ. The DFT code's cutoffs are the middle of a smooth edge, and its single points have its search for lower electronic states. The slab's runs have no spin, and that with the adsorbate was tested for a magnetic state.", "slab": "The slab was cut from the bulk crystal, with 3 trilayers, of which the lowest is held. Its back is bare and relaxed. Its cell has 72 O and 36 Zr, and one adsorbate on one side, which is 0.75 per nm².", "search": "The learned potential PET-MAD with D3 proposed poses from 80 starts and 48 further moves. DFT took a few steps in 10 trials, and went on to relax 3. The search was for the whole molecule, and didn't look for its reactions, whose products may lie much lower. Starts were put in contact, so a barrier may lie between the gas and a structure here.", "known_errors": "Against 25 measured energies of small molecules on bare MgO, TiO₂ and ZnO, r²SCAN+rVV10 passed our check. It missed them by 0.12 eV on average (20% of their mean), always binding too strongly, and changes between like cases by 0.08 eV (23%). The other methods' errors in the energies were 9% in rev-vdW-DF2, 17% in RPBE-D3, 24% in HSE06-D3 and 19% in ωB97M-V. None of those adsorbates had B, so this case counts as unchecked. In 76 adsorptions of molecules on silicon and, less often, its oxide and nitride, mostly weak ones, the mean differences from our values corrected to CCSD(T) were 8% (0.05 eV) for r²SCAN+rVV10, 10% for rev-vdW-DF2, 12% for ωB97M-V, 15% for RPBE-D3 and 17% for HSE06-D3. In 70 random cases, two searches that were at least as thorough as this one differed by over 0.05 eV in five (by up to 1.2 eV, or about 50%), and in a sixth only one of them found a minimum with the molecule whole. So a lower structure is missed in a few per cent or more. In 25 cases, 1.3 to 2 times the area moved the energy by 0.02 eV on average (1%), and 0.19 at most. In 27 cases on nine crystalline faces, a slab half as thick again moved it by 0.01 eV on average (1%) and 0.08 at most, but on rutile TiO₂(110) the thickness moved it by up to 0.3 eV (12%).", "notes": ["The energies count from a single molecule, but its vapour can be largely dimers or larger clusters, from which it would bind less strongly."], "adsorption_energy_eV": {"r²SCAN+rVV10": -2.4, "rev-vdW-DF2": -2.21, "RPBE-D3": -2.07, "HSE06-D3": -2.54, "ωB97M-V": -2.3}, "agreement": "The 5 functionals agree on the sign. They span 0.47 eV, or 20% of r²SCAN+rVV10's value.", "the_same_from_half_of_B2H6_eV": {"r²SCAN+rVV10": -1.32, "rev-vdW-DF2": -1.18, "RPBE-D3": -1.06, "HSE06-D3": -1.46, "ωB97M-V": -1.34}, "log10_of_the_desorption_rate_per_s": {"about": "Only an estimate, which takes the binding energy for the barrier. Its prefactor of 1e15 per second is assumed, and could be off by two or three powers of ten. Each 0.1 eV of error in the energy is about another, and r²SCAN+rVV10 mostly binds too strongly, so the true rate is probably higher, and may lie outside the range. A reaction may come first.", "150 °C": {"r²SCAN+rVV10": -14, "range_over_the_functionals": [-15, -10]}, "300 °C": {"r²SCAN+rVV10": -6, "range_over_the_functionals": [-7, -3]}}, "in_r²SCAN+rVV10": {"geometry": {"about": "A bond here is a distance within 0.4 Å of the sum of two covalent radii, or 0.3 Å with H.", "binding": "Its B is bonded to 1 O and 1 Zr of the surface; 2 of its H are each bonded to 1 Zr of the surface.", "bonds_to_the_surface": {"adsorbate B (which had bonds to 3 H) to surface O (which had bonds to 3 Zr)": {"ang": [1.48], "bond_index_ICOBI": [0.86]}, "adsorbate H (which had bonds to 1 B) to surface Zr (which had bonds to 6 O)": {"ang": [2.14, 2.15], "bond_index_ICOBI": [0.16, 0.15]}, "adsorbate B (which had bonds to 3 H) to surface Zr (which had bonds to 6 O)": {"ang": [2.75], "bond_index_ICOBI": [0.14]}}, "height_of_its_lowest_B_over_the_outermost_O_ang": 0.8, "its_most_changed_bonds_free_and_adsorbed_ang": {"B–H": [[1.19, 1.275], [1.191, 1.255], [1.19, 1.201]]}, "angles_free_and_adsorbed_deg": {"at its bonded B": [[120.0, 120.0, 120.0], [102.6, 108.3, 109.1]]}, "largest_move_in_the_slab_but_for_H_ang": {"O": 0.15}, "shortest_distance_to_its_periodic_images_ang": 10.21}, "parts_of_the_energy_eV": {"straining_the_slab": 0.37, "straining_the_adsorbate": 1.34, "joining_the_two_in_those_shapes": -4.11}, "rVV10's_term_within_the_whole_eV": -0.17, "bader_charges_e": {"net_on_the_adsorbate's_atoms": 0.09, "at_its_closest_bonds_before_and_after": {"surface O (which had bonds to 3 Zr)": [-1.36, -1.49], "adsorbate H (which had bonds to 1 B)": [-0.65, -0.64], "adsorbate B (which had bonds to 3 H)": [1.93, 1.99], "surface Zr (which had bonds to 6 O)": [2.65, 2.64]}}, "dipole_of_the_free_adsorbate_debye": 0.0, "shift_of_the_vacuum_level_on_adsorption_eV": 0.23, "vibrations": {"about": "Harmonic and unscaled. The slab is fixed but for atoms bonded to the adsorbate (unless 6.5 or more times as heavy as their partner), so some modes are partly the slab's. The zero-point change is with all of it fixed. The adsorbed list has only modes with over 12% of their kinetic energy on the adsorbate. Modes against the surface are rough, and those under 100 cm⁻¹ aren't listed.", "free_per_cm": [2690, 2689, 2552, 1195, 1195, 1156], "adsorbed_per_cm": [2542, 2190, 2061, 1417, 1324, 1082, 1006, 978, 904, 409, 394, 331, 311, 283, 169], "change_of_zero_point_energy_on_adsorption_eV": 0.17}, "other_relaxed_structures": [{"binding": "Its B is bonded to 1 O of the surface; 2 of its H are each bonded to 1 Zr of the surface.", "closest_bonds": ["adsorbate B (which had bonds to 3 H) to surface O (which had bonds to 3 Zr), 1.49 Å", "adsorbate H (which had bonds to 1 B) to surface Zr (which had bonds to 6 O), 2.19 Å"], "energy_from_the_same_zero_eV": -2.23}], "structure": {"about": "In Å, from the slab's nearest atom, with z along the outward normal.", "cell_ang": [[11.97, 0.0, 0.0], [-4.981, 11.115, 0.0], [0.0, 0.0, 26.0]], "adsorbate": ["B -0.43 0.60 1.28", "H -0.31 -0.08 2.27", "H 0.14 1.70 1.47", "H -1.65 0.94 1.17"], "nearest_atoms_of_the_slab": ["O 0.00 0.00 0.00", "Zr -1.99 0.53 -0.90", "Zr 1.19 2.10 -0.36", "O 0.02 3.98 0.02", "O 2.72 1.16 0.49", "O -3.14 2.34 -0.79", "O -3.90 0.00 -0.47", "O -0.71 2.06 -1.59", "Zr 0.57 -2.04 -0.68", "O -1.50 -1.48 -1.44", "O 2.46 3.72 -0.46", "Zr -1.87 3.99 -0.95"]}}, "orbital_levels_from_the_vacuum_eV": {"about": "A thin slab's edges differ from a thick crystal's, and may be those of either face. An empty level within 1.2 eV of the vacuum is left out.", "r²SCAN+rVV10": {"clean_slab_over_the_whole_zone": {"highest_filled": -6.85, "lowest_empty": -2.74}, "free_adsorbate": {"highest_filled": -8.79, "lowest_empty": -2.52}, "with_the_adsorbate_on_the_mesh": {"highest_filled": -7.11, "lowest_empty": -2.95, "shares_of_those_on_the_adsorbate": [0.0, 0.0]}}, "HSE06": {"clean_slab_over_the_whole_zone": {"highest_filled": -7.54, "lowest_empty": -2.34}, "free_adsorbate": {"highest_filled": -9.52, "lowest_empty": -2.35}, "with_the_adsorbate_on_the_mesh": {"highest_filled": -7.8, "lowest_empty": -2.56, "shares_of_those_on_the_adsorbate": [0.0, 0.0]}}}, "runs_below": "They are those on the slab with its adsorbate, and any that ran out of memory. The references' had like inputs, and are left out with their warnings. The first steps were stopped after six on purpose, which the DFT code can call a failure.", "run_times": ["search for poses with the learned potential PET-MAD-S 1.6.0 and D3 (112 atoms): 858 s on 16 vCPUs (AMD EPYC).", "r²SCAN+rVV10 first steps from several poses in the DFT code, 3 runs (112 atoms): 146 to 684 s each on 8 vCPUs (AMD EPYC, Intel Xeon).", "r²SCAN+rVV10 relaxation (112 atoms): 86 s on 8 vCPUs (Intel Xeon).", "r²SCAN+rVV10 forces at displaced structures, for vibrations, in the DFT code (112 atoms): 1,655 s on 8 vCPUs (Intel Xeon).", "r²SCAN+rVV10 single point, 2 runs (112 atoms): 228 to 324 s each on 8 vCPUs (AMD EPYC).", "rev-vdW-DF2 and RPBE single points (112 atoms): 101 s on 8 vCPUs (Intel Xeon).", "HSE06 single point (112 atoms): 502 s on 8 vCPUs (AMD EPYC).", "ωB97M-V single point (112 atoms): 1,815 s on 8 vCPUs (AMD EPYC)."]}